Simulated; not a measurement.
{"formula": "Zr4Co4Ge7", "space_group": "I4/mmm", "property": "surface energy and work function", "of": {"face": "(1 0 1)", "terminations": ["Zr2Ge2, with 2 Co at 0.50 Å beneath it as cut", "2 Co, with ZrGe3 at 0.50 Å beneath it as cut"]}, "method": {"name": "r²SCAN on a slab", "program": "dft", "known_error": "In our r²SCAN tests on four faces of Fe and Ni, work functions were 0.25 to 1.0 eV too low, and Fe's mean surface energy matched measurement; other magnets' are untested."}, "notes": ["The slab was started in the crystal's magnetic order, and no other was tried at the face.", "The surface stress is rough: in our test on one face of a metal, it went from 0.8 to 1.9 N/m with the mesh and the thickness.", "The moments are sizes, for each element's outermost atoms, however deep those lie. Each is within a sphere whose radius is about 0.4 of its atom's shortest bond, so a change in that bond at the face changes the value by that alone.", "The cut breaks 15.0 Zr–Ge (2.75 to 2.92 Å), 12.9 Co–Ge (2.44 to 2.47 Å), 10.7 Zr–Zr (3.28 to 3.66 Å), 8.6 Zr–Co (3.10 to 3.11 Å), 4.3 Co–Co (2.62 Å) and 1.1 Ge–Ge (2.62 Å) bonds per nm², for the two new faces together.", "The slab's two sides differ, so its energy and stress are their means, and any pair of numbers is in the order of the terminations.", "The slab is bare and stoichiometric. A learned potential (PET-OMat) chose its cut and starting positions, from which r²SCAN relaxed it, with its middle held. A reconstruction may have been missed, and no other thickness was tried."], "caution": "Some of these results are doubtful; see the notes after them.", "structure": {"cell": {"a": 13.169, "c": 5.237}, "sites": [["Zr", "8h", 0.361, 0.361, 0], ["Zr", "8i", 0.1967, 0, 0], ["Co", "16k", 0.1477, 0.6477, 0.25], ["Ge", "4e", 0, 0, 0.2503], ["Ge", "8h", 0.2082, 0.2082, 0], ["Ge", "8i", 0.4065, 0, 0], ["Ge", "8j", 0.2069, 0.5, 0]], "relaxed_in": "r²SCAN", "starting_structure": "a calculated one from the Materials Project", "slab": {"atoms": 90, "thickness_A": 14.6, "surface_cell": {"a": 9.67, "b": 9.67, "gamma": 85.8}}}, "values": {"mean_surface_energy_J_per_m2": 1.75, "work_function_eV": [3.89, 4.3], "mean_tensile_surface_stress_averaged_over_directions_N_per_m": 0.9, "outer_atoms_move_out_from_slab_middle_A": [{"Zr": -0.17, "Ge": 0.17}, {"Co": -0.29}], "moment_within_spheres_of_topmost_atoms_μB": [{"Co": 1.31}, {"Co": 1.68}], "their_moment_within_spheres_in_the_crystal_μB": [{"Co": 0.58}, {"Co": 0.58}]}, "ground_state": {"method": "r²SCAN", "program": "dft", "energy_above_hull_meV_per_atom": 0, "magnetic_order": "antiferromagnetic"}, "notes_on_the_results": {"notes": ["Those differ slightly, which adds to the error of any difference between the runs, and can by itself fail a check.", "Another cut of this face gives 1.81 J/m².", "Another cut of this face, which the learned potential puts about as low or lower, wasn't calculated to the end or failed a check.", "The remaining notes are on the crystal's structure and ground state.", "DFT often gives a metal weak moments that the real one lacks, so this one's may not be real."]}, "run_times": {"this_property": ["The learned potential PET-OMat, first guess at the structure, which DFT may not use (30 atoms): 7 s on 4 vCPUs (AMD EPYC).", "The learned potential PET-OMat, screening and relaxations of candidate slabs, 3 runs (at most 96 atoms): from 51 s to 91 s (both of those: 1 face) on 16 vCPUs, summing to 3.5 min.", "r²SCAN relaxation in a fixed cell, with its SCF unconverged (60 atoms, 21 k-points, spin-polarised, cell with vacuum, 3 steps): 2.6 h on 16 vCPUs (Intel Xeon).", "r²SCAN relaxation in a fixed cell (60 atoms, 21 k-points, spin-polarised, cell with vacuum, 7 steps): 4.4 h on 32 vCPUs (Intel Xeon).", "r²SCAN single point, 9 runs (spin-polarised): from 7.3 min (30 atoms, 504 k-points) to 39 min (90 atoms, 36 k-points, cell with vacuum) on 16 vCPUs (Intel Xeon), summing to 2.9 h.", "r²SCAN relaxation in a fixed cell, 3 runs (spin-polarised, cell with vacuum): from 11 min (60 atoms, 28 k-points, 7 steps) to 37 min (60 atoms, 28 k-points, 6 steps) on 16 vCPUs (Intel Xeon), summing to 66 min.", "r²SCAN relaxation in a fixed cell, 2 runs (90 atoms, 16 k-points, spin-polarised, cell with vacuum, 7 steps): 26 to 70 min each on 32 vCPUs (Intel Xeon).", "Together these used 297 vCPU-hours.", "These runs were for 6 cuts of its faces together."]}}